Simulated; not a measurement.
{"material": "perovskite BaTiO₃ with 3 La for Ba and 3 Al for Ti in 8 formula units, with its cations in a quasi-random order, stress-free", "wanted": "its permittivity, soft modes and gap, as a capacitor's dielectric", "series": ["perovskite ATiO₃ with 3 La for A and 3 Al for Ti in 8 formula units, with its cations in a quasi-random order, stress-free: A changes", "perovskite BaTiO₃ with n times 1 La for Ba and 1 Al for Ti, with its cations in a quasi-random order, stress-free: the share changes", "perovskite BaTiO₃ with 3 M for Ba and 3 Al for Ti in 8 formula units, with its cations in a quasi-random order, stress-free: M changes"], "method": "Plane-wave PAW DFT in VASP 6.6.1 (a patched build, r10), at 0 K and without spin, in a neutral periodic cell, Ba₅La₃Ti₅Al₃O₂₄. It has a cutoff of 600 eV, mostly the GW potentials, a correction for Pulay stress, and 8 k-points, moved a quarter of a step off Γ. Its cations' order is the one in that cell whose pair correlations are nearest to a random alloy's. The learned potential PET-MAD searched for distortions from 34 shaken starts, and PBEsol relaxed its lowest minimum. As the cell repeats, its added La and Al atoms form endless sheets of sites under 4 Å apart. Each functional relaxed the atoms and the lattice itself, and went on downhill wherever a vibration at Γ was unstable, alone or with a strain, whose stiffness was taken from the learned potential. So only distortions with this cell's period were tried. Force constants are by central differences: along all 117 directions in PBEsol, and along the soft and polar ones (16 in r²SCAN+rVV10 and 16 in the LDA) in the others, with PBEsol's between the rest. Optical permittivities and Born charges are by perturbation theory, which VASP doesn't have for meta-GGAs. So each permittivity that is labelled r²SCAN+rVV10 has that functional's structure and forces, but PBEsol's optical part and Born charges on that structure. For fields of 1 MV/cm, the atoms are relaxed at fixed strain under the field's forces on their zero-field Born charges, with the symmetry that the field leaves. Gaps are on a finer mesh through Γ. A hybrid's is for the r²SCAN+rVV10 structure, as PBEsol's gap there plus the hybrid's change from it on a coarse mesh. The dielectric-dependent hybrid is PBE0 with its share of exact exchange set to 1 over PBEsol's mean optical permittivity there.", "definitions": "Permittivities are relative and at fixed strain, for one domain with classical ions at 0 K, and have no part from moving walls, hopping defects or carriers. a, b and c are the conventional axes of the ideal perovskite structure, as this cell deforms them. Where it shears them, values along a, b and c are along the three perpendicular directions that lie nearest to them. A mean is a third of the trace. A numerical range is for every force constant being 0.1 eV/Å² stiffer or softer, and a permittivity is given as over a value where a direction that carries a dipole is too flat to resolve. The permittivity between two fields is the change in electric displacement over the change in field, each applied to the relaxed cell. An axis's soft mode is the lowest transverse vibration that gives at least a tenth of the ions' permittivity along it, or else the one that gives most. Where several give about a tenth, a slight change in the forces can change which that is. A negative frequency is an imaginary one. A polar distortion is one that allows a polarisation which the ions on their ideal sites wouldn't, and may be only a dopant's off-centring. Shifts are from the nearest ideal sites, less the anions' mean shift. Their polarisation has no part from the electrons, and includes that of the atoms that move around a dopant or vacancy, which isn't ferroelectricity. Space groups hold within 0.012 Å, and coordinations are Hoppe's effective ones. A cell's framework is the bonds of the cations on Ti's sites, up to 1.3 times each one's mean length. The cell counts as its phase while it keeps most of the ideal framework's bonds, gains few others, and keeps roughly its shape, so it may be tilted, distorted, or rebuilt around a dopant.", "known_errors": ["Against measurements, where the first method is judged by marks that were set beforehand. In these checks alone, a cell with any polar distortion counts as having a 1/ε of 0, since none of the measured crystals is ferroelectric.", "1/ε of titanates and KTaO₃ at room temperature, in r²SCAN+rVV10, PBEsol and the LDA: 5 values are off by a mean 46%, 61% and 32%, or with signs −43%, −61% and −12% (mark 20%). That misses. Scored again afterwards, with each polar cell's own permittivity: 5 values are off by a mean 36%, 42% and 32%, or with signs −33%, −41% and −12%.", "1/ε of rutile, titanates and BaZrO₃ under 50 K, in r²SCAN+rVV10, PBEsol and the LDA: 6 values are off by a mean 32%, 49% and 31%, or with signs −27%, −49% and −2.7% (mark 20%). That misses.", "1/ε between undoped oxides or their axes, in r²SCAN+rVV10, PBEsol and the LDA: 20 changes are off by 23%, 24% and 26% of their mean size (mark 50%); the sign is right in 20, 20 and 20 of 20 (mark 80%). That passes. Scored again afterwards, with each polar cell's own permittivity: 20 changes are off by 24%, 26% and 26% of their mean size; the sign is right in 20, 19 and 20 of 20.", "1/ε with doping or alloying, in rutile, perovskites and MgO, where Al in rutile has only a sign, in r²SCAN+rVV10, PBEsol and the LDA: 7 changes are off by 132%, 122% and 136% of their mean size (mark 50%); the sign is right in 8, 5 and 7 of 10 (mark 80%). That misses. Scored again afterwards, with each polar cell's own permittivity: 7 changes are off by 62%, 72% and 63% of their mean size; the sign is right in 8, 6 and 7 of 10.", "Whether a crystal, alloy or strained film is ferroelectric when cold, in r²SCAN+rVV10, PBEsol and the LDA: it's right in 17, 15 and 17 of 19 (mark 80%). That passes.", "SrTiO₃'s permittivity between ±1 MV/cm at room temperature, from a fit that is probably extrapolated, and which of two directions in rutile a field lowers more, in r²SCAN+rVV10, PBEsol and the LDA: 1 value is off by 39%, 54% and 17%, or with signs 39%, 54% and 17% (mark 30%); the sign is right in 1, 1 and 1 of 1 (mark 100%). That misses.", "Undoped oxides' soft modes at room temperature, in r²SCAN+rVV10, PBEsol and the LDA: 11 values are off by a mean 17%, 27% and 15%, or with signs −14%, −27% and −9% (mark 15%). That misses.", "Undoped oxides' lattice constants at room temperature, in r²SCAN+rVV10, PBEsol and the LDA: 12 values are off by a mean 0.2%, 0.3% and 1.2%, or with signs −0.2%, −0.3% and −1.2% (mark 0.5%). That passes.", "Undoped oxides' optical permittivity, which for the first method is PBEsol's on its structure, in r²SCAN+rVV10, PBEsol and the LDA: 7 values are off by a mean 15%, 16% and 15%, or with signs 15%, 16% and 15% (mark 10%). That misses.", "Undoped oxides' gaps, mostly optical ones, in HSE06, the dielectric-dependent hybrid, r²SCAN+rVV10, PBEsol and the LDA: 18 values are off by a mean 8%, 6%, 29%, 42% and 40%, or with signs −2.6%, 3.0%, −29%, −42% and −40% (mark 10%); 11 changes are off by 38%, 20%, 38%, 48% and 43% of their mean size (mark 50%); the sign is right in 10, 11, 10, 9 and 10 of 11 (mark 80%). That passes.", "A ferroelectric cell's permittivity is that of one frozen domain. So a dopant or strain that makes it more polar can lower it here, and yet raise it at room temperature, by bringing the Curie point nearer. No such permittivity has a check against measurements.", "A finer k-mesh moved a soft mode's force constant by up to 0.1 eV/Å² in rutile, anatase and SrTiO₃, which is about 3% of a permittivity of 100, and 30% of one of 1,000. Equivalent axes can differ by as much. Four cases were repeated whole on finer meshes, which moved their gaps by under 1%.", "In the first 63 repeats in Quantum ESPRESSO, with other potentials, PBEsol's 1/ε differed by a median 3%. Soft crystals differed more: KTaO₃'s permittivity was about 330 here and 2,500 there, and BaO's 109 and 75.", "A doped cell is one arrangement, and not an average over them. So the arrangement, and the cell's shape, can decide the sign of a change, and of a trend with the share.", "The learned potential slightly favours polar forms. Of the first 135 cells that were searched again from another seed, two ended lower, by 1 and 4 meV per formula unit. "], "doubts": ["Some of these results are doubtful; see the notes after them."], "static_permittivity_along_a_b_c": {"r²SCAN+rVV10": [264, 264, 64.3], "PBEsol": [376, 376, 68.2], "LDA": [138, 138, 52.9]}, "mean_static_permittivity": {"r²SCAN+rVV10": 197, "PBEsol": 274, "LDA": 110}, "principal_static_permittivities": {"r²SCAN+rVV10": [64.3, 235, 293], "PBEsol": [68.2, 302, 451], "LDA": [52.8, 130, 147]}, "optical_permittivity_along_a_b_c": {"PBEsol on the r²SCAN+rVV10 structure": [5.8, 5.8, 5.72], "PBEsol": [5.79, 5.79, 5.71], "LDA": [5.78, 5.78, 5.7]}, "along b (the most polarisable axis in PBEsol)": {"static_permittivity's_numerical_range": {"r²SCAN+rVV10": [228, 315], "PBEsol": [298, 550], "LDA": [128, 152]}, "permittivity_between_fields_of_±1_MV_per_cm": {"r²SCAN+rVV10": 122, "PBEsol": 139, "LDA": 105}, "polarisation_gained_in_each_field_uC_per_cm2": {"r²SCAN+rVV10": [11.33, 10.05], "PBEsol": [13.28, 11.21], "LDA": [9.34, 9.04]}, "energy_stored_in_each_field_J_per_cm3": {"r²SCAN+rVV10": [4.33, 3.94], "PBEsol": [4.75, 4.23], "LDA": [4.16, 4.03]}}, "soft_mode_along_a_b_c_per_cm": {"r²SCAN+rVV10": [62, 62, 135], "PBEsol": [44, 44, 128], "LDA": [65, 65, 158]}, "its_share_of_the_ions'_permittivity": {"r²SCAN+rVV10": [0.46, 0.46, 0.24], "PBEsol": [0.46, 0.46, 0.11], "LDA": [0.14, 0.14, 0.42]}, "the_cell's_lowest_and_highest_optical_vibration_per_cm": {"PBEsol": [44, 796]}, "gap_eV": {"r²SCAN+rVV10": 2.1, "PBEsol": 1.76, "LDA": 1.73, "HSE06": 3.21, "dielectric-dependent hybrid": 3.26}, "dielectric-dependent_hybrid's_share_of_exact_exchange": 0.173, "space_group": {"r²SCAN+rVV10": "Cm, whose arrangement is itself polar", "PBEsol": "Cm, whose arrangement is itself polar", "LDA": "Cm, whose arrangement is itself polar"}, "a_b_c_A": {"r²SCAN+rVV10": [3.92, 3.92, 3.905], "PBEsol": [3.91, 3.91, 3.896], "LDA": [3.878, 3.878, 3.864]}, "angles_deg": {"r²SCAN+rVV10": [90.0, 90.0, 90.0], "PBEsol": [90.0, 90.0, 90.0], "LDA": [90.0, 90.0, 90.0]}, "volume_per_formula_unit_A3": {"r²SCAN+rVV10": 59.99, "PBEsol": 59.56, "LDA": 58.11}, "mean_polar_shift_of_Ti_along_a_b_c_A": {"r²SCAN+rVV10": [0.005, -0.005, 0.008], "PBEsol": [0.007, -0.007, 0.01], "LDA": [0.002, -0.002, 0.005]}, "polarisation_of_the_ions'_shifts_by_formal_charges_uC_per_cm2": {"r²SCAN+rVV10": 2.8, "PBEsol": 3.2, "LDA": 2.2}, "mean_angle_at_the_anions_that_join_octahedra_deg": {"r²SCAN+rVV10": 175.8, "PBEsol": 175.7, "LDA": 175.7}, "what_explains_them_in_r²SCAN+rVV10": {"by_element": {"Ba": {"mean_bond_A": 2.802, "shortest_bond_A": 2.724, "coordination": 11.9, "largest_shift_A": 0.07, "mean_PBEsol_born_charge_along_a_b_c_e": [2.85, 2.85, 2.92]}, "La": {"mean_bond_A": 2.692, "shortest_bond_A": 2.535, "coordination": 11.6, "largest_shift_A": 0.14, "mean_PBEsol_born_charge_along_a_b_c_e": [4.37, 4.37, 4.13]}, "Ti": {"mean_bond_A": 1.962, "shortest_bond_A": 1.923, "coordination": 6.0, "largest_shift_A": 0.03, "mean_PBEsol_born_charge_along_a_b_c_e": [6.71, 6.71, 6.11]}, "Al": {"mean_bond_A": 1.953, "shortest_bond_A": 1.922, "coordination": 6.0, "largest_shift_A": 0.02, "mean_PBEsol_born_charge_along_a_b_c_e": [3.33, 3.33, 3.98]}, "O": {"largest_shift_A": 0.12, "mean_PBEsol_born_charge_along_a_b_c_e": [-2.95, -2.95, -2.89]}}, "framework's_bonds": {"ideal": 48, "lost": 0, "new": 0}, "valence_edge": {"over_the_mean_potential_at_the_oxygen_cores_eV": 122.13, "elements'_shares": {"O": 0.97}}, "conduction_edge": {"over_the_mean_potential_at_the_oxygen_cores_eV": 124.23, "elements'_shares": {"Ti": 0.95}}}, "changes": {"from": "perovskite BaTiO₃, stress-free", "1000 over the mean static permittivity": {"r²SCAN+rVV10": -15.4, "PBEsol": -14.2, "LDA": -2.1, "methods_agree_on_the_sign": "yes"}, "the permittivity between fields of ±1 MV/cm along the most polarisable axis": {"r²SCAN+rVV10": 68.6, "PBEsol": 72.6, "LDA": -154.0, "methods_agree_on_the_sign": "no"}, "the gap, in eV": {"r²SCAN+rVV10": -0.65, "PBEsol": -0.56, "LDA": -0.4, "HSE06": -0.66, "dielectric-dependent hybrid": -0.62, "methods_agree_on_the_sign": "yes"}}, "r²SCAN+rVV10_structure": {"cell_A": [[7.84, 0.0, -0.001], [0.0, 7.84, 0.001], [-0.001, 0.001, 7.809]], "fractional_positions": {"Ba": "0.9974 0.0026 0.9908; 0.9983 0.0017 0.5055; 0.9981 0.4980 0.9949; 0.5020 0.0019 0.9949; 0.5022 0.4978 0.9934", "La": "0.9949 0.4931 0.5149; 0.5069 0.0051 0.5149; 0.5042 0.4958 0.5114", "Ti": "0.2510 0.2499 0.2503; 0.2510 0.7490 0.2532; 0.2496 0.7504 0.7494; 0.7502 0.2498 0.2489; 0.7501 0.7490 0.2503", "Al": "0.2504 0.2509 0.7473; 0.7498 0.2502 0.7480; 0.7491 0.7496 0.7473", "O": "0.2509 0.2507 0.9994; 0.9991 0.2573 0.2597; 0.2558 0.9999 0.2584; 0.2549 0.2558 0.5013; 0.0002 0.2594 0.7393; 0.2579 0.0014 0.7401; 0.2509 0.7491 0.9993; 0.0001 0.7442 0.2584; 0.2520 0.5007 0.2615; 0.2549 0.7451 0.4993; 0.9986 0.7421 0.7401; 0.2522 0.4983 0.7353; 0.7490 0.2510 0.9996; 0.5003 0.2524 0.2636; 0.7427 0.0009 0.2597; 0.7444 0.2556 0.5018; 0.4997 0.2517 0.7337; 0.7406 0.9998 0.7393; 0.7493 0.7491 0.9994; 0.4993 0.7480 0.2615; 0.7476 0.4997 0.2636; 0.7442 0.7451 0.5013; 0.5017 0.7478 0.7353; 0.7483 0.5003 0.7337"}}, "notes_on_the_results": {"doubts": ["In PBEsol a vibration that carries a dipole is so soft that the static permittivity along b (the most polarisable axis in PBEsol) is uncertain by more than 20%.", "The functionals differ more than twofold on the static permittivity along b (the most polarisable axis in PBEsol).", "In r²SCAN+rVV10, PBEsol and the LDA the cell is polar, so its permittivity may be a frozen ferroelectric's, and far from that at room temperature."]}, "run_times": ["a search with the learned potential PET-MAD, 3 runs (20 to 40 atoms): 81 to 180 s each on 16 vCPUs (AMD EPYC).", "PBEsol relaxation in VASP, 2 runs (40 atoms): 318 to 565 s each on 32 vCPUs (AMD EPYC).", "PBEsol forces on displaced atoms in VASP, 8 runs (40 atoms): 1,275 to 3,652 s each on 32 vCPUs (AMD EPYC).", "r²SCAN+rVV10 relaxation in VASP, 2 runs (40 atoms): 1,021 to 1,899 s each on 32 vCPUs (AMD EPYC).", "PBEsol permittivity and Born charges by perturbation theory in VASP, 2 runs (40 atoms): 1,427 to 2,219 s each on 32 vCPUs (AMD EPYC).", "r²SCAN+rVV10 forces on displaced atoms in VASP, 6 runs (40 atoms): 704 to 2,065 s each on 32 vCPUs (AMD EPYC, Intel Xeon).", "r²SCAN+rVV10 relaxation under constant forces in VASP, 4 runs (40 atoms): 1,256 to 1,796 s each on 32 vCPUs (AMD EPYC, Intel Xeon).", "r²SCAN+rVV10 levels on a fine mesh in VASP (40 atoms): 720 s on 32 vCPUs (AMD EPYC).", "PBEsol relaxation under constant forces in VASP, 2 runs (40 atoms): 815 to 824 s each on 32 vCPUs (AMD EPYC).", "PBEsol levels on a fine mesh in VASP, 2 runs (40 atoms): 581 to 709 s each on 32 vCPUs (AMD EPYC).", "LDA relaxation in VASP (40 atoms): 386 s on 32 vCPUs (AMD EPYC).", "LDA forces on displaced atoms in VASP, 3 runs (40 atoms): 208 to 2,583 s each on 32 vCPUs (AMD EPYC, Intel Xeon).", "LDA permittivity and Born charges by perturbation theory in VASP (40 atoms): 1,886 s on 32 vCPUs (Intel Xeon).", "LDA relaxation under constant forces in VASP, 2 runs (40 atoms): 561 to 734 s each on 32 vCPUs (AMD EPYC).", "LDA levels on a fine mesh in VASP (40 atoms): 452 s on 32 vCPUs (AMD EPYC).", "HSE06 single point in VASP, 3 runs (20 to 40 atoms): 255 to 854 s each on 32 vCPUs (AMD EPYC).", "dielectric-dependent hybrid single point in VASP (40 atoms): 1,166 s on 32 vCPUs (AMD EPYC).", "PBEsol relaxation in VASP, 8 runs (20 atoms): 97 to 380 s each on 16 vCPUs (AMD EPYC, Intel Xeon).", "PBEsol forces on displaced atoms in VASP, 4 runs (20 atoms): 767 to 889 s each on 16 vCPUs (AMD EPYC, Intel Xeon).", "r²SCAN+rVV10 relaxation in VASP, 2 runs (20 atoms): 628 to 671 s each on 16 vCPUs (AMD EPYC).", "PBEsol permittivity and Born charges by perturbation theory in VASP, 2 runs (20 atoms): 805 to 1,120 s each on 16 vCPUs (AMD EPYC, Intel Xeon).", "r²SCAN+rVV10 forces on displaced atoms in VASP, 4 runs (20 atoms): 537 to 859 s each on 16 vCPUs (AMD EPYC).", "LDA relaxation in VASP, 2 runs (20 atoms): 174 to 229 s each on 16 vCPUs (AMD EPYC, Intel Xeon).", "LDA forces on displaced atoms in VASP, 2 runs (20 atoms): 360 to 547 s each on 16 vCPUs (AMD EPYC).", "PBEsol levels on a fine mesh in VASP, 2 runs (20 atoms): 130 to 291 s each on 16 vCPUs (AMD EPYC)."]}